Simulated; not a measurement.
{"formula": "BaAl2(P2O7)2", "space_group": "P-1", "property": "electronic permittivity and Born charges", "method": {"name": "HSE06 perturbation theory, with the ions held, on the structure from r²SCAN", "program": "dft", "known_error": "In our tests of HSE06 on 19 crystals without moments, the electronic permittivity was typically 2% from the measured one, and at worst 35% too low."}, "notes": ["The indices and the reflectance, at normal incidence, hold well below the gap and above the vibrations, and the polarisability is by Clausius and Mossotti's relation. A single permittivity is a mean over directions, and the single index and the reflectance follow from the mean electronic permittivity. The principal indices are listed lowest first, and the birefringence is their spread.", "Tensors have x along a and y in the plane of a and b, and a Born tensor is that of the atom at its site's listed position, with a row for each direction of the field. An element's sites are numbered in the structure's order.", "The structure's stability wasn't tested in HSE06.", "The remaining notes are on the crystal's structure and ground state.", "The gap in r²SCAN is typically 20 to 30% too narrow, by our tests."], "values": {"electronic_permittivity": 2.49, "refractive_index": 1.58, "principal_refractive_indices": [1.563, 1.577, 1.593], "birefringence": 0.03, "reflectance_below_the_gap": 0.05, "electronic_polarisability_Å3_per_formula_unit": 21.1, "electronic_permittivity_tensor": [[2.47, 0.03, 0.02], [0.03, 2.52, -0.01], [0.02, -0.01, 2.47]], "born_charges_e": [{"site": "Ba", "mean": 2.67, "tensor": [[2.69, 0.08, 0.42], [0.06, 2.97, -0.04], [0.43, 0.08, 2.34]]}, {"site": "Al", "mean": 3.35, "tensor": [[3.34, -0.31, -0.17], [-0.16, 3.29, -0.01], [0.27, 0.06, 3.43]]}, {"site": "P1", "mean": 3.42, "tensor": [[3.76, 0.42, -0.42], [0.2, 3.3, -0.13], [-0.23, 0.06, 3.2]]}, {"site": "P2", "mean": 3.53, "tensor": [[3.02, 0.18, 0.24], [0.25, 3.74, 0.27], [-0.37, -0.28, 3.81]]}, {"site": "O1", "mean": -1.64, "tensor": [[-2.36, -0.5, -0.22], [-0.48, -1.39, -0.06], [-0.27, -0.06, -1.18]]}, {"site": "O2", "mean": -1.66, "tensor": [[-1.38, 0.25, 0.25], [0.22, -1.43, -0.35], [0.13, -0.48, -2.18]]}, {"site": "O3", "mean": -1.65, "tensor": [[-1.82, -0.85, 0.41], [-0.83, -1.76, 0.53], [0.45, 0.6, -1.36]]}, {"site": "O4", "mean": -1.67, "tensor": [[-1.57, 0.36, -0.44], [0.24, -1.96, 0.11], [-0.42, 0.13, -1.49]]}, {"site": "O5", "mean": -1.62, "tensor": [[-2.19, 0.3, 0.19], [0.35, -1.56, 0.16], [0.16, 0.13, -1.11]]}, {"site": "O6", "mean": -1.73, "tensor": [[-1.18, 0.08, -0.16], [0.16, -2.52, -0.57], [-0.11, -0.37, -1.5]]}, {"site": "O7", "mean": -1.65, "tensor": [[-0.97, 0.03, 0.1], [0.01, -1.2, 0.07], [0.18, 0.16, -2.79]]}]}, "structure": {"cell": {"a": 6.041, "b": 6.088, "c": 7.778, "alpha": 96.59, "beta": 102.3, "gamma": 104.67}, "sites": [["Ba", "1a", 0, 0, 0], ["Al", "2i", 0.3775, 0.6907, 0.2293], ["P", "2i", 0.1808, 0.4648, 0.8073], ["P", "2i", 0.4881, 0.2444, 0.3372], ["O", "2i", 0.0747, 0.6762, 0.2627], ["O", "2i", 0.2259, 0.6382, 0.9772], ["O", "2i", 0.2464, 0.6144, 0.6593], ["O", "2i", 0.3238, 0.3692, 0.2371], ["O", "2i", 0.3328, 0.3001, 0.8288], ["O", "2i", 0.4293, 0.0077, 0.2225], ["O", "2i", 0.4789, 0.2409, 0.5271]], "relaxed_in": "r²SCAN", "starting_structure": "a guess, made by putting other elements into another crystal's structure, and relaxing or resizing it with learned potentials"}, "ground_state": {"method": "r²SCAN", "program": "dft", "energy_above_hull_meV_per_atom": 0, "magnetic_order": "none"}, "run_times": {"this_property": ["HSE06 single point (21 atoms, 12 k-points): 7 s on 16 vCPUs (Intel Xeon).", "HSE06 DFPT permittivity and Born charges with their ground state (21 atoms, 12 k-points, further k-points of its own for the field's response): 65 s on 16 vCPUs (Intel Xeon).", "Together these used 19 vCPU-minutes."]}}